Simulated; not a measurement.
{"material": "amorphous Zr₆₇Nb₁₈P₁₅", "family": "amorphous metals", "design": {"base": "Zr", "second": "P", "second_percent": 15, "third": "Nb", "third_percent": 18, "fourth": null, "fourth_percent": 0}, "nominal_atomic_percent": {"Nb": 18.0, "P": 15.0, "Zr": 67.0}, "method": "The learned potential PET-MAD-S 1.6 cooled 6 melts of about 100 atoms (starting temperature 2400 to 2700 K) at 27 to 30 K/ps, with its pressure corrected to DFT's, to 45% of their starting temperature, and then to 300 K in a few ps. r²SCAN then relaxed each glass's atoms and volume at 0 K. So fast a quench leaves more disorder than a real glass has, and the composition may really crystallise or unmix. VASP then calculated the cells in r²SCAN at one k-point, without spin. A cell counts as relaxed if no force is over 0.15 eV/Å. For the moduli, our DFT code relaxed the atoms of each cell further, to a tolerance of 0.01 eV/Å, in r²SCAN at one k-point, at VASP's volume and with spin treated as in VASP. In the cells that gave moduli, atoms moved by up to 0.43 Å, so some of the moduli are of a slightly different structure from the other values'. Our DFT code then relaxed the atoms again under each of six strains, at ±1%. A cell gives no moduli if an atom then moves by over 0.15 Å. The cells that stay elastic may be stiffer than the others. A standard error from two or three cells can be far too small. One k-point is coarse for a metal, so a finer mesh could move the moduli either way. The moduli are Voigt's averages, an upper bound. Neighbours are counted within the mean of their solid-angle shells (but within 0.4 Å of the sum of their covalent radii for a pair of B or P with B, Si, P or Ge), and their means are over the atoms. The mean bond length averages each kind of bond's median. The formation energy is from the elements' crystals and molecules, whose runs had their own cutoff and k-meshes, with no correction.", "check_against_measurements": {"summary": "Against measurements on amorphous metals, this method's mean error, and its root-mean-square error in a change, were: density 3% high and 9% (31 cases); Young's modulus 9% low and 17% (58 cases, and 2 with no value). Over amorphous materials of all sorts, they were 1% high and 2% for 50 bond lengths, and 1% high and 13% for 53 coordination numbers. No formation energy or thermal conductivity was compared. Magnetisations were compared almost only for alloys rich in Fe, Co and Ni. The spins start parallel, so a dilute alloy can keep a moment here and really be no ferromagnet, as Co₄₅Y₅₅ did, with 0.12 T. Moduli for which DFT relaxed the atoms under strain, as here, weren't compared with measurements. In those that were, a learned potential proposed how the atoms shift, which relaxes them less fully, and so gives stiffer values. So this record's method is probably further below measured moduli, on average, than that comparison shows.", "properties": {"density": {"bar": "missed, with an error in a change of 9%, against a bar of 5.5% and 80% for predicting no change", "least_change_taken_as_resolved": "10%"}, "Young's modulus": {"bar": "unchecked", "least_change_taken_as_resolved": "22%"}}}, "density_g_per_cm3": {"mean": 6.625, "standard_error": 0.007, "cells": 6}, "youngs_modulus_gpa": {"mean": 86.59, "standard_error": 5.947, "cells": 3}, "mean_coordination": {"mean": 12.17, "standard_error": 0.04, "cells": 6}, "mean_bond_length_angstrom": {"mean": 3.099, "standard_error": 0.003, "cells": 6}, "formation_energy_ev_per_atom": {"mean": -0.359, "standard_error": 0.007, "cells": 6}, "reuss_lower_bound_on_youngs_modulus_gpa": 82.285, "neighbours": {"Nb": {"Nb": {"number": 1.87, "median_distance_angstrom": 2.972}, "P": {"number": 1.148, "median_distance_angstrom": 2.636}, "Zr": {"number": 8.972, "median_distance_angstrom": 3.113}}, "P": {"Nb": {"number": 1.378, "median_distance_angstrom": 2.636}, "Zr": {"number": 7.344, "median_distance_angstrom": 2.735}}, "Zr": {"Nb": {"number": 2.41, "median_distance_angstrom": 3.113}, "P": {"number": 1.644, "median_distance_angstrom": 2.735}, "Zr": {"number": 8.935, "median_distance_angstrom": 3.266}}}, "notes_on_the_results": {"remarks": ["Cell 3 gave no elastic constants. An atom moved by over 0.15 Å under a strain of 1%, which doesn't count as elastic.", "Cell 4 gave no elastic constants. An atom moved by over 0.15 Å under a strain of 1%, which doesn't count as elastic.", "Cell 6 gave no elastic constants. An atom moved by over 0.15 Å under a strain of 1%, which doesn't count as elastic."]}, "run_times": ["tight r²SCAN relaxation in our DFT code, 6 runs (97 to 103 atoms): 35 to 94 s each on 16 vCPUs (AMD EPYC, Intel Xeon).", "r²SCAN relaxations in our DFT code at a strain of each sign, 27 runs (97 to 103 atoms): 53 to 207 s each on 16 vCPUs (AMD EPYC, Intel Xeon)."]}